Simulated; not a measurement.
{"formula": "Rb2AuGaCl6", "space_group": "P1", "property": "orbital make-up of the electronic states", "method": {"name": "r²SCAN+rVV10, with Löwdin's projections of the states", "program": "our DFT code", "known_error": "In our tests on 61 crystals, our DFT code and VASP agreed within 0.05 eV on a centre and 1 point on a share nine times in ten, but another choice of orbitals often changes a share by 10 to 60% of itself, and typically moves a centre by 0.1 eV, or by 0.3 for an early metal's d and 0.7 for a metal's p."}, "notes": ["Our DFT code projects the states on free atoms' orbitals, made orthogonal by Löwdin's method, and our own script averages over energy, so counts and shares are approximate.", "A shell's centre is the mean energy of the middle 80% of its filled states, over all its element's atoms, and its marks are the means around their 10% and 90% points. Its count includes its share of the bonds, so a formally empty shell has one too.", "Energies are from the valence-band top, and states are counted down to −12 eV, or −17 for Rb 4p, Ga 4s, Ga 4p and Cl 3p. A shell may have gaps between its marks, so its centre is a mean and needn't be a level. Weight in a distant band can pull a mark far out, and the centre too.", "The shares of the highest filled and the lowest empty state are means over any states that are degenerate with them. Those within 0.3 eV can differ, since a flatter band nearby can outweigh that state.", "These states are calculated without spin–orbit coupling, which would split Au 5d and Rb 4p.", "The remaining notes are on the crystal's structure and ground state.", "In our tests on compounds of Rh, Ir, Pd, Pt or Au with oxygen or a halogen, the gap in r²SCAN+rVV10 was typically 30 to 50% narrower than HSE06's, which may itself be too wide.", "With spin–orbit coupling a gap in r²SCAN+rVV10 is usually too narrow, so it needn't be nearer the real one than the gap without."], "caution": "Some of these results are doubtful; see the notes after them.", "structure": {"cell": {"a": 7.205, "b": 6.847, "c": 6.695, "alpha": 90.12, "beta": 70.39, "gamma": 75.61}, "sites": [["Rb", "1a", 0, 0, 0], ["Rb", "1a", 0.083, 0.4731, 0.4576], ["Au", "1a", 0.6768, 0.6311, 0.0752], ["Ga", "1a", 0.572, 0.2147, 0.7035], ["Cl", "1a", 0.0208, 0.4945, 0.9754], ["Cl", "1a", -0.1042, 0.0398, 0.5446], ["Cl", "1a", 0.3337, 0.7665, 0.1855], ["Cl", "1a", 0.5094, 0.2029, 1.0439], ["Cl", "1a", 0.5496, 0.5173, 0.6004], ["Cl", "1a", 0.3894, 1.0653, 0.5876]], "relaxed_in": "r²SCAN+rVV10", "starting_structure": "a calculated one from the Alexandria database"}, "values": {"filled_shells": {"Rb 4p": {"electrons_per_atom": 6.0, "centre_eV": -9.6, "lower_mark_eV": -9.7, "upper_mark_eV": -9.5}, "Au 5d": {"electrons_per_atom": 9.6, "centre_eV": -1.47, "lower_mark_eV": -3.6, "upper_mark_eV": -0.2}, "Ga 4s": {"electrons_per_atom": 0.9, "centre_eV": -8.73, "lower_mark_eV": -15.6, "upper_mark_eV": -6.2}, "Ga 4p": {"electrons_per_atom": 1.5, "centre_eV": null, "lower_mark_eV": null, "upper_mark_eV": -3.3}, "Cl 3p": {"electrons_per_atom": 5.5, "centre_eV": -2.48, "lower_mark_eV": -4.4, "upper_mark_eV": -1.0}}, "shares_within_0.3_eV_of_the_valence_band_top_percent": {"Cl 3p": 55, "Au 5d": 42, "the rest": 3}, "shares_within_0.3_eV_of_the_conduction_band_bottom_percent": {"Cl 3p": 24, "Ga 4s": 23, "Au 5d": 5, "the rest": 48}, "shares_of_the_highest_filled_state_percent": {"Cl 3p": 61, "Au 5d": 38, "the rest": 1}, "shares_of_the_lowest_empty_state_percent": {"Cl 3p": 20, "Ga 4s": 20, "Au 5d": 6, "the rest": 53}}, "ground_state": {"method": "r²SCAN+rVV10", "program": "our DFT code", "energy_above_hull_meV_per_atom": 48, "magnetic_order": "none"}, "notes_on_the_results": {"notes": ["Part of Ga 4p lies far down, among the s bands, which pull its lower mark down to −15.6 eV, and can pull its centre too, which comes out at −7.90 eV, so neither is given as a value.", "The highest energy at which Rb 4p holds most of the states is −9.50 eV, and the next band begins 3.15 eV above that.", "The rest of the states lies in shells that aren't named, such as most elements' outer s, or in no orbital, as between the atoms. At the conduction-band bottom it is so large that the named shells are a poor description. Most metals' empty p shells aren't projected on, so their neighbours' counts and shares take in part of that weight.", "The remaining notes are on the crystal's structure and ground state.", "The crystal's relaxation moved far from the starting structure."]}, "run_times": {"this_property": ["Our DFT code, r²SCAN+rVV10 single point with density of states (10 atoms, 4×4×4 k-mesh, 9×9×9 k-mesh for the density of states): 94 s on 16 vCPUs (Intel Xeon)."]}}